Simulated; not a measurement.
{"formula": "Sc3In3ZrSe8", "space_group": "R-3m", "property": "point defect", "of": {"defect": "Sc on Zr's site"}, "method": {"name": "r²SCAN+rVV10 supercell at one k-point, searched from several starting structures in PBEsol, corrected for its size, and set against HSE06's band edges", "program": "VASP 6.6.1, with our DFT code for the band edges and the permittivity, and pydefect 0.10.1 for the correction", "known_error": "This sort of defect wasn't checked systematically, but donors' levels deeper than 0.1 eV were 0.4 eV from measured ones on average, and anion vacancies' 0.6 eV; formation energies were 0.5 eV off for Schottky and Frenkel pairs, nearly all in halides, and a like calculation of neutral oxygen vacancies was 0.8 eV off; those tests had no host whose gap r²SCAN closes."}, "notes": ["Charges from +1 to −1 were calculated, in a supercell of 60 atoms whose images lie 11.7 Å apart. There, at one mean-value k-point, away from Γ, VASP relaxed eight defect structures with PBEsol, and then, with r²SCAN+rVV10, the best at each charge that the defect held. A relaxation stops, often at its first step in the second functional, once it is predicted to gain under 4 meV more in the first or 8 meV in the second, and that gain is counted. One that runs out of steps may have up to 50 meV left. The size correction (after Kumagai and Oba) uses a static permittivity of 26 to 39 by axis, from our DFT code's perturbation theory with r²SCAN. That functional gives this crystal next to no gap, so the permittivity is a rough one, from a coarse k-mesh that avoids the points of high symmetry, and with the response to a field in HSE06.", "Where Sc has a partly filled d or f shell, its levels are less sure, since r²SCAN misplaces such a shell."], "caution": "Some of these results are doubtful; see the notes after them.", "values": {"host_band_gap_eV": 0.29, "stable_charges": [0, -1], "transition_levels": [{"charges": "0/-1", "above_valence_band_eV": 0.0, "below_conduction_band_eV": 0.29, "kind": "shallow acceptor"}], "formation_energy_with_fermi_level_at_valence_band_top_eV": {"0": -0.01, "-1": -0.01}, "formation_energy_with_fermi_level_in_mid_gap_eV": -0.15, "growth_for_these_energies": {"favours_the_defect": "most", "chemical_potentials_from_elements_at_0_K_eV": {"Sc": -2.98, "Zr": -2.09}, "in_equilibrium_with": ["the phases into which the crystal would decompose, in its place", "elemental In", "solid InSe from the Materials Project", "solid Sc₂Se₃ from the Materials Project", "solid ZrSe₂ from the Materials Project"]}}, "structure": {"cell": {"a": 7.719, "c": 22.773}, "sites": [["Sc", "9d", 0.5, 0, 0.5], ["In", "9e", 0.5, 0, 0], ["Zr", "3b", 0, 0, 0.5], ["Se", "6c", 0, 0, 0.2335], ["Se", "18h", 0.1662, 0.8338, 0.568]], "relaxed_in": "r²SCAN+rVV10", "starting_structure": "a calculated one from the Alexandria database"}, "ground_state": {"method": "r²SCAN+rVV10", "program": "our DFT code", "energy_above_hull_meV_per_atom": 26, "magnetic_order": "none"}, "notes_on_the_results": {"notes": ["Aligned by the mean electrostatic potential, HSE06's valence-band top lies 0.07 eV below r²SCAN+rVV10's, and its conduction-band bottom 0.24 eV above r²SCAN+rVV10's, whose bands overlap by 0.02 eV with the supercell's settings. Since its bands meet or nearly do, r²SCAN+rVV10's edges needn't be the same states as HSE06's, so whatever rests on them is rough. Unless it is said below, a deep level stays put while those edges move, so its depth changes by that edge's shift.", "The level (0/−1) is shallow: no deeper state of its hole was found by a search that began in PBEsol, and a hydrogen-like model with a calculated band mass of 0.22 free-electron masses binds it by under 0.01 eV.", "At a charge of −1, it has 6 Se at 2.73 Å, where Zr had 6 Se at 2.71 Å.", "These energies put the crystal 26 meV per atom above its competing phases of other formulas, which is within the functional's error, so it is taken as level with them, which narrows the chemical potentials' range or fixes them.", "When neutral it costs about nothing, so it mixes freely with the host.", "With so narrow a gap in r²SCAN the bands are far from parabolic, so the band mass is rough, and so is a shallow level's depth. Only the nearest neighbours are listed, so longer bonds may be left out.", "The remaining notes are on the crystal's structure and ground state.", "The ground state's bands, in r²SCAN+rVV10, touch or overlap only slightly, and that functional can close a real gap."]}, "run_times": {"this_property": ["Our DFT code, r²SCAN single point, 2 runs (15 atoms): 10 s (25 k-points) and 17 s (100 k-points) on 4 vCPUs (AMD EPYC).", "Our DFT code, r²SCAN single point (15 atoms, 245 k-points): 9 s on 16 vCPUs (AMD EPYC).", "Our DFT code, r²SCAN single point with band energies, 2 runs (15 atoms, 4×4×4 k-mesh): 11 s (bands at 51 k-points) and 30 s (bands at 249 k-points) on 16 vCPUs (AMD EPYC).", "Our DFT code, r²SCAN single point with band energies, 2 runs (15 atoms, 4×4×4 k-mesh): 16 s (bands at 7 k-points) and 23 s (bands at 17 k-points) on 4 vCPUs (AMD EPYC).", "Our DFT code, HSE06 single point with band energies, 2 runs (15 atoms, 50 k-points): 2.0 min (bands at 1 k-point) and 4.1 min (bands at 3 k-points) on 16 vCPUs.", "Our DFT code, r²SCAN single point with band energies (15 atoms, 4×4×4 k-mesh, bands at 4 k-points): 20 s on 4 vCPUs (Intel Xeon).", "Our DFT code, r²SCAN DFPT permittivity and Born charges with their ground state (15 atoms, 25 k-points): 6.4 min on 16 vCPUs (Intel Xeon).", "Our DFT code, HSE06 DFPT permittivity and Born charges with their ground state (15 atoms, 25 k-points): 63 min on 32 vCPUs (Intel Xeon).", "Our DFT code, r²SCAN DFPT Γ-point phonons with their ground state (15 atoms, 25 k-points): 32 min on 16 vCPUs (Intel Xeon).", "pydefect, finite-size charge corrections, 7 runs: 2 to 3 s each on 4 vCPUs (AMD EPYC), summing to 20 s.", "Its runs, timed or not, include those on the perfect crystal, and any on an element, but not those behind its hull of competing phases."]}}